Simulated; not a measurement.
{"step": "Mo((CH3)3CN)2(N(CH3)2)2* → Mo((CH3)3CN)(N(CH3)2)2* + (CH3)3CN*", "face": "β-Mo₂N(001)", "about": "Part of a network of reactions for the thermal atomic layer deposition of Mo2N on itself. The slab was cut from the crystal at rev-vdW-DF2's lattice (a = 4.244, c = 7.987 Å), and is 10.3 Å thick, with its lowest 67% of atoms held and Mo and N outermost. In rev-vdW-DF2 it had the lowest surface energy of 12 endings with the film's own formula, of 8 low-index faces that aren't polar, each in its smallest cell. In rev-vdW-DF2's tests of this slab with Cl, CO and an adatom, a finer k-mesh than the energies' moved an energy of adsorption by up to 0.03 eV (1.3%), a wider cell (where the site was the same) by 0.01 eV (0.4%), and more held layers by 0.01 eV (0.6%), where the percentages are of those energies' mean size. In rev-vdW-DF2 3.5% of the bulk crystal's phonon modes are imaginary, down to 125i cm⁻¹, so it may distort, though this slab didn't. By that functional's static energies this ending would take up more N wherever the film is stable, so a lone fragment here binds to a face that would probably be partly covered. Vibrations are taken on a rigid slab, so by the reduced mass the stretch of a bond to one of its N, other than H's, can be a quarter or more too low. The film is taken to be this form of the crystal, though it may grow in another, or be amorphous.", "method": "Plane-wave PAW DFT in our DFT code. rev-vdW-DF2 made the structures and vibrations, from starts that learned potentials proposed, and r²SCAN+rVV10, optB88-vdW and RPBE are single points on those structures. optB88-vdW is close kin to rev-vdW-DF2, so their agreement shows little, and RPBE has no dispersion, so it binds large fragments too weakly. A star marks what is adsorbed. Each fragment is alone in its cell on a clean face, where a film that grows is crowded and rough. Energies are electronic, with no zero-point energy unless they say so. The slab is Mo108N54, with its lowest 108 atoms held, in a cell of 1.62 nm² by 27.5 Å, with a dipole correction. Its k-mesh is 2×2 shifted for structures and 2×2 shifted for energies, which are extrapolated from a Gaussian smearing of 0.2 eV. Each energy had a search for lower electronic states. rev-vdW-DF2's also tested for a magnet, and the other methods have spin only where it found one. Wavenumbers are with the slab held still, so by the reduced mass the stretch of a bond to one of its atoms is too low, by up to about half where that atom is much the lighter. Reactants and products are each at their lowest found, and apart, from runs that aren't among those timed here. For a metal complex that any cycle doses, a whole silane, H2, O2, O3 and N2O, that is only among the forms in which it lands from the gas. Free molecules and solids were relaxed in rev-vdW-DF2 too, in cells and meshes of their own, and each method has one cutoff for them and the slab. Atoms count as bonded within 1.22 times the sum of their covalent radii plus 0.1 Å, and hollows of different stacking aren't told apart.", "search": "The learned potential PET-MAD began 18 scans and 40 guesses with the bonds half made, and refined the lowest, which it also tried at 24 other places. Another learned potential climbed from 32 copies of the lowest tops. DFT tried 2 of the lowest paths, and a lower one may exist. Moves between sites and conformers are taken to be faster than the step. One calculator jumped between all these structures, which is the likely cause of any warning on its trajectory's energy.", "known_errors": ["Against 15 barriers of small molecules on Ru, Rh, Ir and NiAl, derived from measurements (three are those of functionals that match molecular beams, one of them RPBE), the mean absolute error was 0.41 eV (46% of the mean size) in rev-vdW-DF2, 0.50 (55%) in r²SCAN+rVV10, 0.35 (39%) in optB88-vdW and 0.16 (18%) in RPBE. On average rev-vdW-DF2 put the 7 from the gas 0.56 eV (77%) too low, the 5 splittings on the surface 0.29 eV (31%) too low and the 3 recombinations 0.28 eV (22%) too high. In rev-vdW-DF2, 29 differences between them of over 0.2 eV (0.87 on average) were 58% off, and 86% had the right sign. So rev-vdW-DF2 missed our pass mark (0.2 eV and 25%, with differences under 50% off and 85% right in sign). RPBE met it. Trends between faces are barely tested. No measured case had a halogen, a precursor or a large ligand, or was on Mo or a silicide.", "In all 26 whole reactions that were checked against tabulated enthalpies (of metal halides, carbonyls and RuO₄), all four methods put the way from the gaseous precursor to the film too far uphill, by a mean 1.6 to 1.9 eV a molecule (47% to 57% of the mean size). Their spread doesn't show this error, and how it's shared among the steps is unknown.", "A random 162 steps were searched again on PET-MAD alone, about three times as hard and from another seed. In rev-vdW-DF2 its top was over 0.1 eV lower (about 14% of a typical barrier) in 24, and that much higher in 11. Only 10 of the lower ones were converged saddles that lead to the products, and those were at most 0.5 eV lower.", "As a test of the program alone, VASP made r²SCAN+rVV10 single points on the same structures for 1099 steps of smaller fragments without spin. Its barriers differed from our DFT code's by a mean 0.004 eV (0.6% of their mean size), and by at most 0.03."], "outcome": "The top is a saddle that was converged on DFT's forces, with a negative curvature along its mode. DFT relaxations from its two sides gave the structures before and after it. Those could stop at 0.05 eV/Å, so either may be a shelf and no true minimum.", "top_above_the_reactants_eV": {"rev-vdW-DF2": 1.25, "r²SCAN+rVV10": 1.36, "optB88-vdW": 1.19, "RPBE": 1.1, "range": "0.26 eV, 21% of their mean size (0.17 eV without RPBE)"}, "top_above_the_free_molecule_eV": {"rev-vdW-DF2": -4.21, "r²SCAN+rVV10": -4.88, "optB88-vdW": -4.39, "RPBE": 0.24, "range": "5.12 eV, 149% of their mean size (0.67 eV without RPBE)", "signs": "differ, but only by RPBE's"}, "reaction_energy_eV": {"rev-vdW-DF2": -0.11, "r²SCAN+rVV10": -0.07, "optB88-vdW": -0.04, "RPBE": -0.31, "range": "0.27 eV, 204% of their mean size (0.07 eV without RPBE)", "signs": "agree"}, "rates": {"about": "By transition-state theory, at kT/h over the highest in free energy of the top and the two sides, with no tunnelling, diffusion or count of equivalent paths. Where two fragments meet, a constant is per site, and is to be multiplied by both coverages. The adsorbate's atoms vibrate harmonically on a rigid slab, with imaginary modes and those under 50 cm⁻¹ raised to that, which understates the entropy of what is loosely bound.", "°C": [200, 300, 400], "forward": {"rev-vdW-DF2_zero_point_change_to_the_top_eV": -0.02, "rev-vdW-DF2_prefactor_over_the_top_at_300_°C_per_s": "1.5e+13", "log10_rate_constant_per_s": {"rev-vdW-DF2": [0.0, 2.3, 4.0], "r²SCAN+rVV10": [-1.2, 1.3, 3.1], "optB88-vdW": [0.6, 2.8, 4.4], "RPBE": [1.6, 3.6, 5.1], "range": [2.8, 2.3, 2.0], "range_without_RPBE": [1.8, 1.5, 1.3]}}, "backward": {"rev-vdW-DF2_zero_point_change_to_the_top_eV": 0.06, "rev-vdW-DF2_prefactor_over_the_top_at_300_°C_per_s": "1.7e+12", "log10_rate_constant_per_s": {"rev-vdW-DF2": [-2.8, -0.2, 1.6], "r²SCAN+rVV10": [-3.7, -0.9, 1.1], "optB88-vdW": [-1.5, 0.9, 2.6], "RPBE": [-3.4, -0.7, 1.3], "range": [2.2, 1.8, 1.5], "range_without_RPBE": [2.2, 1.8, 1.5]}}, "from_the_gas": {"about": "Of an ideal gas that is trapped at every collision, and then either leaves or takes this step, on 15 sites a nm².", "collisions_per_site_and_s_at_10_Pa": [4500.0, 4100.0, 3700.0], "log10_chance_per_collision": {"rev-vdW-DF2": [0.0, 0.0, 0.0], "r²SCAN+rVV10": [0.0, 0.0, 0.0], "optB88-vdW": [0.0, 0.0, 0.0], "RPBE": [-14.3, -13.8, -13.4], "range": [14.3, 13.8, 13.4], "range_without_RPBE": [0.0, 0.0, 0.0]}}}, "in_rev-vdW-DF2": {"apart": {"Mo((CH3)3CN)2(N(CH3)2)2*": "Mo to 4 Mo; N to 1 Mo (×4)", "Mo((CH3)3CN)(N(CH3)2)2*": "Mo to 4 Mo and 1 N; N to 2 Mo; N to 1 Mo (×2)", "(CH3)3CN*": "N to 4 Mo"}, "along_the_path": {"before": {"eV_against_the_top_on_the_structures_mesh": -1.22, "parting_Mo1–N29_Å": 2.0, "bonded": "Mo to 4 Mo; N to 1 Mo (×4)"}, "top": {"eV_against_the_top_on_the_structures_mesh": 0.0, "parting_Mo1–N29_Å": 3.48, "bonded": "Mo to 4 Mo; N to 1 Mo (×4)"}, "after": {"eV_against_the_top_on_the_structures_mesh": -0.35, "parting_Mo1–N29_Å": 3.94, "bonded": "Mo to 4 Mo; N to 1 Mo (×3); N to 2 Mo"}}, "at_the_top": {"bonds_to_the_slab_Å": {"Mo1–Mo(s)": [2.73, 2.82, 2.83, 3.1], "N15–Mo(s)": [2.07], "N29–Mo(s)": [1.87], "N34–Mo(s)": [2.19], "N43–Mo(s)": [2.19]}, "own_bonds_Å": {"C2–C6": 1.54, "C6–C7": 1.54, "C6–C11": 1.54, "Mo1–N15": 1.87, "C6–N15": 1.49, "C16–C20": 1.54, "C20–C21": 1.54, "C20–C25": 1.55, "C20–N29": 1.46, "Mo1–N34": 2.19, "C30–N34": 1.47, "N34–C35": 1.47, "Mo1–N43": 2.19, "C39–N43": 1.47, "N43–C44": 1.47}, "bader_charge_e": -1.51, "bader_charges_e": {"Mo1": 1.11, "C2": 0.01, "C6": 0.35, "C7": 0.01, "C11": 0.01, "N15": -1.05, "C16": -0.01, "C20": 0.38, "C21": 0.0, "C25": 0.02, "N29": -1.11, "C30": 0.29, "N34": -1.1, "C35": 0.3, "C39": 0.29, "N43": -1.11, "C44": 0.31}, "work_function_eV": {"clean": 4.16, "with_it": 3.09}, "d_band_centre_of_the_bonded_atoms_when_clean_eV": -0.31, "largest_move_of_a_slab_atom_Å": 0.31, "wavenumbers_cm-1": "124i 61 66 74 82 91 101 109 115 127 147 151 158 174 179 191 202 204 211 218 222 242 252 271 272 276 285 292 294 299 310 352 355 359 362 372 377 385 396 451 455 463 468 498 504 510 514 519 643 771 774 879 880 882 886 909 918 921 926 930 979 987 990 1000 1003 1007 1008 1062 1064 1106 1112 1115 1117 1133 1138 1165 1171 1178 1191 1196 1197 1299 1311 1322 1332 1349 1358 1364 1367 1387 1390 1406 1411 1412 1415 1416 1419 1421 1422 1425 1426 1433 1434 1435 1439 1441 1447 1450 1453 1460 1463 2760 2773 2819 2825 2849 2852 2890 2892 2893 2894 2907 2920 2937 2948 2969 2971 2974 2977 2986 2999 2999 3008 3009 3048 3063 3065 3068 3079 3083 3111", "structure_Å": "Mo1 0.00 0.00 1.80; C2 -3.76 1.21 2.96; H3 -4.31 1.21 1.99; H4 -3.23 2.15 3.08; H5 -4.52 1.14 3.75; C6 -2.84 -0.03 3.01; C7 -3.76 -1.26 2.95; H8 -4.31 -1.25 1.98; H9 -4.53 -1.20 3.74; H10 -3.23 -2.21 3.06; C11 -2.06 -0.03 4.34; H12 -2.75 -0.03 5.20; H13 -1.43 -0.92 4.42; H14 -1.43 0.87 4.42; N15 -1.87 -0.02 1.88; C16 4.94 -1.24 2.81; H17 4.32 -2.11 2.55; H18 5.37 -1.43 3.80; H19 5.77 -1.17 2.09; C20 4.13 0.08 2.80; C21 5.11 1.23 3.06; H22 5.57 1.14 4.06; H23 5.92 1.22 2.31; H24 4.60 2.21 3.00; C25 3.10 0.08 3.96; H26 2.18 -0.45 3.69; H27 3.53 -0.41 4.85; H28 2.83 1.10 4.24; N29 3.46 0.25 1.51; C30 -0.75 2.97 2.60; H31 -0.56 4.05 2.39; H32 -1.72 2.70 2.17; H33 -0.79 2.86 3.70; N34 0.32 2.16 2.01; C35 1.57 2.71 2.56; H36 2.43 2.13 2.23; H37 1.52 2.73 3.67; H38 1.70 3.76 2.22; C39 -0.74 -2.99 2.61; H40 -0.51 -4.06 2.41; H41 -1.70 -2.75 2.16; H42 -0.80 -2.86 3.71; N43 0.32 -2.15 2.03; C44 1.57 -2.64 2.62; H45 1.75 -3.70 2.32; H46 2.42 -2.05 2.29; H47 1.52 -2.63 3.73; Mo(s) 2.48 0.00 -0.06; Mo(s) -1.88 -0.02 -0.18; Mo(s) 0.30 -2.02 -0.16; Mo(s) 0.25 1.99 -0.17"}}, "notes": ["Whatever has over nine atoms other than H is in a wider cell than the rest. Each energy is taken against its own cell's clean slab."], "doubts": ["Some of these results are doubtful; see the notes after them."], "notes_on_the_results": {"doubts": ["The top had the program's warning on its electronic state: density in vacuum."]}, "run_times": ["a search for a fragment's poses with the learned potential PET-MAD (209 atoms): 6,008 s on 16 vCPUs (Intel Xeon).", "a search for a step's saddles with the learned potential PET-MAD (209 atoms): 3,489 s on 16 vCPUs (AMD EPYC).", "rev-vdW-DF2 search for a saddle and its ends in our DFT code, with the learned potential PET-MAD choosing the steps (209 atoms): 3,333 s on 16 vCPUs (AMD EPYC).", "rev-vdW-DF2 relaxation of a slab in our DFT code (162 atoms): 446 s on 16 vCPUs (Intel Xeon).", "rev-vdW-DF2 single point on a slab in our DFT code, with a search for lower electronic states, 3 runs (162 to 209 atoms): 73 to 807 s each on 16 vCPUs (AMD EPYC, Intel Xeon).", "r²SCAN+rVV10 single point on a slab in our DFT code, with a search for lower electronic states, 2 runs (162 to 209 atoms): 229 to 350 s each on 16 vCPUs (AMD EPYC).", "optB88-vdW single point on a slab in our DFT code, with a search for lower electronic states, 2 runs (162 to 209 atoms): 88 to 160 s each on 16 vCPUs (AMD EPYC, Intel Xeon).", "RPBE single point on a slab in our DFT code, with a search for lower electronic states, 2 runs (162 to 209 atoms): 68 to 156 s each on 16 vCPUs (AMD EPYC, Intel Xeon).", "searches for saddles and their ends with a learned potential, and not DFT (209 atoms): 24 s on one shared H100.", "rev-vdW-DF2 force constants of an adsorbate by finite differences in our DFT code, 8 runs (209 atoms): 1,467 to 6,273 s each on 16 vCPUs (AMD EPYC, Intel Xeon)."]}